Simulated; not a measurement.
{"formula": "La2WO6", "space_group": "P2_12_12_1", "property": "point defect", "of": {"defect": "F on O's site", "site": ["O", "4a", 0.0286, 0.9433, 0.0704]}, "method": {"name": "r²SCAN supercell at one k-point, searched from several starting structures in PBEsol, corrected for its size, and set against HSE06's band edges", "program": "VASP 6.6.1, with our DFT code for the band edges and the permittivity, and pydefect 0.10.1 for the correction"}, "notes": ["Charges from +1 to −1 were calculated, in a supercell of 144 atoms whose images lie 12.8 Å apart. There, at one mean-value k-point, away from Γ, VASP relaxed twelve defect structures with PBEsol, and then, with r²SCAN, the best at each charge that the defect held. A relaxation stops, often at its first step in the second functional, once it is predicted to gain under 4 meV more in the first or 8 meV in the second, and that gain is counted. One that runs out of steps may have up to 50 meV left. The size correction (after Kumagai and Oba) uses a static permittivity of 28 to 48 by axis. Of three sites it is on the one that is lowest at a charge of +1, by 0.19 and 0.76 eV in PBEsol. Its other charges were started only there, and on another site its levels may differ. Of the twelve sites that O has, only three were calculated.", "Only the nearest neighbours are listed, so longer bonds may be left out. In such a compound of W, HSE06's gap may be too wide as well as too narrow, and the levels' depths err with it. The edges' error also passes into the formation energies of charged states, and of those with a shallow or localised carrier.", "The remaining notes are on the crystal's structure and ground state.", "In a wide-gap oxide of Ti, V, Nb, Ta, Mo or W, the gap in r²SCAN is typically 0 to 15% below the measured edge of absorption, by our tests."], "caution": "Some of these results are doubtful; see the notes after them.", "values": {"host_band_gap_eV": 4.75, "stable_charges": [1], "further_charges_may_be_stable": true, "transition_levels": [], "formation_energy_with_fermi_level_at_valence_band_top_eV": {"+1": -3.35}, "formation_energy_with_fermi_level_in_mid_gap_eV": -0.97, "growth_for_these_energies": {"favours_the_defect": "most", "chemical_potentials_from_elements_at_0_K_eV": {"F": -4.48, "O": -3.35}, "in_equilibrium_with": ["elemental W", "solid La₂W₂O₉ (structure by analogy)", "solid LaOF from the Materials Project"]}}, "structure": {"cell": {"a": 7.517, "b": 10.39, "c": 12.809}, "sites": [["La", "4a", 0.02, 0.2229, 0.4131], ["La", "4a", 0.0676, 0.0844, 0.9154], ["La", "4a", 0.2367, 0.0476, 0.1739], ["La", "4a", 0.2387, 0.5544, 0.3657], ["W", "4a", 0.0353, 0.3778, 0.1308], ["W", "4a", 0.051, 0.7287, 0.819], ["O", "4a", 0.0011, 0.2928, 0.8162], ["O", "4a", 0.0227, 0.5576, 0.7701], ["O", "4a", 0.0256, 0.2033, 0.081], ["O", "4a", 0.0286, 0.9433, 0.0704], ["O", "4a", 0.0496, 0.5451, 0.2069], ["O", "4a", 0.0986, 0.9474, 0.4814], ["O", "4a", 0.1514, 0.2485, 0.6107], ["O", "4a", 0.1746, 0.6571, 0.9351], ["O", "4a", 0.1747, 0.3042, 0.2485], ["O", "4a", 0.1768, 0.8821, 0.8505], ["O", "4a", 0.1788, 0.8518, 0.2943], ["O", "4a", 0.2509, 0.5897, 0.5556]], "relaxed_in": "r²SCAN", "starting_structure": "a calculated one from the Materials Project"}, "ground_state": {"method": "r²SCAN", "program": "our DFT code", "energy_above_hull_meV_per_atom": 7, "magnetic_order": "none"}, "notes_on_the_results": {"notes": ["Aligned by the mean electrostatic potential, HSE06's valence-band top lies 0.69 eV below r²SCAN's, and its conduction-band bottom 0.43 eV above r²SCAN's, whose gap is 3.63 eV with the supercell's settings. These values leave out spin–orbit coupling, which narrows the ground state's gap by 0.09 eV. Unless it is said below, a deep level stays put while those edges move, so its depth changes by that edge's shift.", "It isn't known whether the defect can turn negative.", "At a charge of +1, it has 4 La at 2.45 to 2.66 Å and 3 O at 2.69 to 2.98 Å, where O had 4 La at 2.32 to 2.49 Å and 3 O at 2.70 to 3.10 Å. At a charge of 0 the defect has the localised electron. 70% of its orbital is on one W, with 13% in all on two O nearby. The W's 6 bonds to O, of 1.78 to 2.28 Å, change by between −0.01 and +0.09 Å.", "The following capture's numbers are only for information, and aren't settled, since the energy of one of its two charges isn't. At a charge of 0 the defect can capture a hole from the valence-band top, which frees 3.80 eV. The atoms then move, by 2.7 amu^½ Å in mass-weighted distance, and give 0.93 eV to phonons, so the emission peaks at 2.87 eV. Of that relaxation, 0.27 eV is the correction for the cell's size, mostly for the ions' polarisation beyond it. The motion and its forces are only those within the cell. By the forces that set off that motion, the phonons' mean energy is 75 meV, and so the Huang–Rhys factor is 12. That makes the band 0.62 eV wide at half its height in the cold, and 0.66 eV at 300 K. The two states' parabolas cross 2.2 eV up, which is the classical barrier to capture without light. Any error in HSE06's gap passes into these energies.", "At a charge of −1 the extra electrons spread widely from each of the search's usual starting structures that settled in PBEsol, whose conduction band lies too low. A DX centre isn't ruled out.", "An electron traps itself beside it by 0.95 eV, and in the perfect crystal by 0.84 eV, so the defect hardly binds it, and the energy and levels at a charge of 0 aren't counted.", "These numbers aren't settled, and are only for information. With the Fermi level at the valence-band top, the formation energy came out at 0.45 eV at a charge of 0. A localised carrier's energy is from an orbital of the distorted cell without it, and moves with its band edge from r²SCAN to HSE06. Counted from the valence-band top, the runs put the level (+1/0) at 3.80 eV.", "F₂ and O₂ are taken as no richer than at 1000 K and 1 bar, and all else is at 0 K. With the Fermi level less than 3.35 eV above the valence-band top its energy is below zero, so it would form until it had pushed the Fermi level back.", "The remaining notes are on the crystal's structure and ground state.", "The crystal lies 7 meV per atom above another structure of this formula, one from the Materials Project in space group P2_12_12_1 too but with its atoms arranged differently."], "on_the_method": {"known_error": "Twenty donors' levels were 0.15 eV from measured ones on average, but the seven deeper than 0.1 eV were 0.4 off and the worst 1.4; formation energies were 0.5 eV off for Schottky and Frenkel pairs, nearly all in halides, and a like calculation of neutral oxygen vacancies was 0.8 eV off."}}, "run_times": {"this_property": ["Our DFT code, r²SCAN single point (72 atoms, 12 k-points): 78 s on 4 vCPUs (Intel Xeon Platinum 8259CL).", "Our DFT code, HSE06 single point with band energies (72 atoms, 4 k-points, bands at 5 k-points): 13 min on 32 vCPUs (AMD EPYC).", "Our DFT code, r²SCAN single point with band energies (72 atoms, 24 k-points, bands at 4 k-points): 2.6 min on 4 vCPUs (Intel Xeon 6975P-C).", "Our DFT code, r²SCAN DFPT Γ-point phonons, permittivity and Born charges with their ground state (72 atoms, 12 k-points, further k-points of its own for the field's response): 10 min on 16 vCPUs (AMD EPYC).", "pydefect, finite-size charge corrections, 16 runs: 2 to 4 s each on 4 vCPUs, summing to 41 s.", "Its runs, timed or not, include those on the perfect crystal, and any on an element, but not those behind its hull of competing phases."]}}